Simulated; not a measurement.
{"property": "core-level binding energies and their shifts (XPS)", "surface": "hydroxylated monoclinic HfO₂(-111), with 2.3 terminal OH and 2.3 bridging OH per nm²", "species": "HfCp2Cl2 (dichlorobis(cyclopentadienyl)hafnium), adsorbed whole. Its Hf is bonded to 1 O of the surface; 1 of its Cl is bonded to 1 Hf of the surface. It accepts 1 hydrogen bond.", "structure_from": "r²SCAN+rVV10 in our DFT code relaxed it, after a search with a learned potential. It's the lowest structure found in which the adsorbate stays whole, and its reactions, which may lead lower, weren't searched for. In that functional it lies at -1.62 eV from the clean slab and the free adsorbate.", "series": ["Core levels after adsorption of compounds of Hf on hydroxylated monoclinic HfO₂(-111), with 2.3 terminal OH and 2.3 bridging OH per nm², changing the ligands", "Core levels after adsorption of HfCp2Cl2 on hydroxylated crystalline oxides, changing the oxide", "Core levels after adsorption of HfCp2Cl2 on the metals, nitrides and oxides that meet in selective deposition, changing the surface"], "slab": "The slab was cut from the bulk crystal, with 3 trilayers, of which the lowest is held. Water was split on it, at places that were sought with the learned potential PET-MAD and ranked in r²SCAN+rVV10. Its back has the same ending, which is held too. Here its cell has 22 H, 78 O, 37 Hf, 10 C and 2 Cl in all, on 1.31 nm², which makes 0.76 of the added species per nm². A terminal OH can lean over to bridge two Hf at almost no change of energy, so an adsorbate can move it. On the like face of ZrO₂ every OH is bridging.", "definition": "A binding energy is the energy that takes one electron out of that atom's core shell, with the other electrons relaxed and the nuclei held, as in the main line of an X-ray photoelectron spectrum (XPS). It counts from the clean face's vacuum level, with the substrate's own lines held where they are on the clean face, as spectra are aligned in practice. A measured spectrum counts from the sample's Fermi level, and so lies several eV lower, so it's the distances between the lines here, the substrate's included, that compare with one. A shift is this line less the other, so that a positive one is a higher binding energy. Its initial-state part is the change in the depth of the shell's Kohn–Sham level without a hole, and its final-state part is the rest, which is negative where the hole is better screened. Satellites, multiplets and vibrations are left out.", "method": "Plane-wave PAW DFT in VASP 6.6.1, in r²SCAN, HSE06 and PBEsol, all on that one structure, with a cutoff of 450 eV, real-space projectors, Gaussian smearing of 0.05 eV, the Γ point, and the Coulomb kernel cut off across the vacuum. The PAW files are H, O, Hf_sv_GW, C and Cl_GW. Each energy is the difference of two self-consistent total energies, with and without the hole (ΔSCF). The hole is spherical and has no spin, and the rest of the core is frozen. The runs have no spin. The electron leaves the slab. Our own classical correction turns the thin slab, with a hole in every cell, into a thick solid with one hole. It treats the hole as a charge in a layered dielectric (after Komsa and Pasquarello, Phys. Rev. Lett. 110, 095505, 2013), whose permittivity is the slab's own answer to a field in r²SCAN. With a hole the bands' fillings are held, with few or no empty bands, so VASP's warnings of too few bands and of their order are expected. The energy is minimised until a step gains under 3 meV, or for at most 16 steps (twice, if those still gain over 30), in PBEsol from the ground state's orbitals, and then in each other functional from the last one's. That aims at the state which grows out of the ground state, though where the hole pulls an empty level down, electrons can drift into it. Charges are Bader's, from critic2, and count the hole's own. They're only a rough guide to a shift, since a hole makes its atom's basin swell, and the border between two atoms of one element moves easily. So a species' gain of Bader electrons overstates what the hole draws from the slab, most of all where its atom is bonded to the surface. A bond here is a distance within about 0.4 Å of the sum of two covalent radii.", "scale": "The calculation gives only differences, so each functional is made to match one measured line of each element, which no shift depends on: Hf 4f7/2 at 14.2 eV from the Fermi level in hafnium (as given by the X-Ray Data Booklet), with HSE06 made to match r²SCAN on HfCl4 gas instead; Cl 2p3/2 at 207.39 eV in HCl gas (as given by Beach, 1985); C 1s at 290.84 eV in CH4 gas (as given by Wang and Chong, 2025); O 1s at 539.9 eV in H2O gas (as given by Ozaki et al., 2016). ", "known_errors": "Our lab check was on OH, water and small molecules on oxides, half of them on TiO₂. r²SCAN missed 14 measured shifts between two lines of one element in one sample by 0.30 eV on average, or 11% of their mean size (HSE06 by 0.31 eV and PBEsol by 0.29 eV), and by 1.1 at most, and had the right sign in 14 of the 14 of 0.2 eV or more. It missed 4 distances between lines of unlike elements by 0.34 eV on average, or 0.16% (HSE06 by 0.26 eV and PBEsol by 0.53 eV), and by 0.5 at most. That met our own marks. It had no case like this one, with such a species on this sort of substrate, so these values' errors may be larger. A transition metal's own line in a compound is less sure: r²SCAN missed 6 measured shifts of Ti, Cr, Fe and Co between gases by 0.45 eV on average, or 18% (HSE06 by 0.30 eV). The scale of Hf is set in a metallic crystal, and carries over to other materials less well. On such scales r²SCAN's binding energies of gases were off from measurements by -0.1 to +0.1 eV for Sn, -1.2 to -0.3 eV for Ti, -1.1 to -0.3 eV for Cr, +0.3 to +0.4 eV for Fe and +0.2 to +0.9 eV for Co (at most 0.3%), and no other element was tested. A distance between such a line and another element's has that error too, and shifts between like compounds should be surer. On the molecules by which we chose the PAW files, r²SCAN's shifts differed on average from those of all-electron PySCF, whose whole core relaxes, by 0.04 eV for Hf (2%; 3 molecules; 0.25 eV in the final-state part alone), 0.09 eV for Cl (3%; 7 molecules; 0.03 eV in the final-state part alone), 0.05 eV for C (1%; 10 molecules; 0.03 eV in the final-state part alone) and 0.03 eV for O (2%; 8 molecules; 0.05 eV in the final-state part alone). In tests on a few insulators and semiconductors, a line moved by 0.03 eV on average and 0.16 at most with the holes twice as far apart, at the same coverage (21 holes, in PBEsol); by 0.03 eV on average and 0.10 at most with a thicker slab (9 holes, in PBEsol); by 0.01 eV on average and 0.08 at most with a finer k-mesh (15 holes, in PBEsol); by 0.03 eV on average and 0.13 at most with a cutoff of 600 eV and exact projectors (9 holes, in r²SCAN). Between our thin slabs of one compound, the distance of the substrate's own lines from each other varies by up to about 0.4 eV (0.7 in SrTiO₃). No shift of a surface species from a free molecule was checked against measurements, and such a one also has the error of the face's vacuum level. The lines are for this coverage, and include the field of the species in the other cells. In three PBEsol tests outside metals, a quarter of the coverage moved a line by 0.14 to 0.37 eV, or 14 to 27% of the species' change to the vacuum level. A line also depends on its structure: bonds 0.02 Å shorter moved one molecule's Hf 4f by 0.22 eV.", "substrate": {"about": "Its own lines are of a hole on one atom near the clean slab's middle, which is only 5 Å under its outermost atoms, moved by their initial-state shifts to the mean of that element's atoms there.", "binding_energy_eV": {"Hf 4f7/2": {"r²SCAN": 21.33, "HSE06": 21.31, "PBEsol": 20.97}, "O 1s": {"r²SCAN": 535.2, "HSE06": 535.2, "PBEsol": 535.35}}, "standard_deviation_of_those_atoms'_levels_in_r²SCAN_eV": {"Hf": 0.05, "O": 0.21}, "electronic_permittivity_in_the_slab's_middle_in_r²SCAN": 4.5, "change_of_the_vacuum_level_from_the_clean_face's_in_r²SCAN_eV": -0.41}, "lines": [{"line": "Hf 4f7/2", "atom": "Hf1", "which_is": "Hf in HfCp2Cl2, bonded to 10 C and 2 Cl, and to O of the surface", "atoms_like_it_with_itself": 1, "bond_lengths_ang": {"C": "2.50 to 2.55", "Cl": [2.58, 2.76], "surface O": [2.11]}, "height_over_the_clean_face's_outermost_heavy_atom_ang": 2.1, "binding_energy_eV": {"r²SCAN": 21.64, "HSE06": 21.56, "PBEsol": 21.31}, "shifts": [{"from": "the substrate's own line", "eV": {"r²SCAN": 0.32, "HSE06": 0.25, "PBEsol": 0.34}, "initial-state_part_in_r²SCAN_eV": 0.56, "final-state_part_in_r²SCAN_eV": -0.24}, {"from": "free HfCp2Cl2's Hf bonded to 2 Cl and 10 C", "eV": {"r²SCAN": -0.57, "HSE06": -0.52, "PBEsol": -0.64}, "initial-state_part_in_r²SCAN_eV": 0.39, "final-state_part_in_r²SCAN_eV": -0.96}], "in_r²SCAN": {"bader_charge_without_and_with_the_hole_e": [2.27, 2.16], "species'_gain_of_bader_electrons_with_the_hole": 0.18, "correction_for_the_hole's_images_already_included_eV": 2.96}}, {"line": "Cl 2p3/2", "atom": "Cl2", "which_is": "Cl in HfCp2Cl2, bonded to Hf, and to Hf of the surface", "atoms_like_it_with_itself": 1, "bond_lengths_ang": {"Hf": [2.76], "surface Hf": [2.62]}, "height_over_the_clean_face's_outermost_heavy_atom_ang": 0.7, "binding_energy_eV": {"r²SCAN": 203.42, "HSE06": 203.42, "PBEsol": 203.47}, "shifts": [{"from": "free HfCp2Cl2's Cl bonded to Hf", "eV": {"r²SCAN": -0.77, "HSE06": -0.75, "PBEsol": -0.81}, "initial-state_part_in_r²SCAN_eV": 0.44, "final-state_part_in_r²SCAN_eV": -1.21}], "in_r²SCAN": {"bader_charge_without_and_with_the_hole_e": [-0.7, -0.01], "species'_gain_of_bader_electrons_with_the_hole": 0.17, "correction_for_the_hole's_images_already_included_eV": 2.74}}, {"line": "C 1s", "atom": "C3", "which_is": "C in HfCp2Cl2, bonded to H, 2 C and Hf", "atoms_like_it_with_itself": 10, "bond_lengths_ang": {"H": [1.08], "C": [1.41, 1.42], "Hf": [2.52]}, "height_over_the_clean_face's_outermost_heavy_atom_ang": 3.1, "binding_energy_eV": {"r²SCAN": 289.61, "HSE06": 289.7, "PBEsol": 289.66}, "shifts": [{"from": "free HfCp2Cl2's C bonded to H, 2 C and Hf", "eV": {"r²SCAN": -0.93, "HSE06": -0.91, "PBEsol": -0.96}, "initial-state_part_in_r²SCAN_eV": -0.03, "final-state_part_in_r²SCAN_eV": -0.9}], "in_r²SCAN": {"bader_charge_without_and_with_the_hole_e": [-0.22, -1.3], "species'_gain_of_bader_electrons_with_the_hole": 0.12, "range_of_the_like_atoms'_initial-state_shifts_from_this_one_eV": [-0.05, 0.14], "correction_for_the_hole's_images_already_included_eV": 3.0}}, {"line": "Cl 2p3/2", "atom": "Cl4", "which_is": "Cl in HfCp2Cl2, bonded to Hf", "atoms_like_it_with_itself": 1, "bond_lengths_ang": {"Hf": [2.58]}, "hydrogen_bonds": ["accepted from O, 2.24 Å from the H"], "height_over_the_clean_face's_outermost_heavy_atom_ang": 2.2, "binding_energy_eV": {"r²SCAN": 203.27, "HSE06": 203.28, "PBEsol": 203.34}, "shifts": [{"from": "free HfCp2Cl2's Cl bonded to Hf", "eV": {"r²SCAN": -0.92, "HSE06": -0.89, "PBEsol": -0.94}, "initial-state_part_in_r²SCAN_eV": -0.01, "final-state_part_in_r²SCAN_eV": -0.91}], "in_r²SCAN": {"bader_charge_without_and_with_the_hole_e": [-0.71, 0.02], "species'_gain_of_bader_electrons_with_the_hole": 0.11, "correction_for_the_hole's_images_already_included_eV": 2.92}}, {"line": "Hf 4f7/2", "atom": "Hf5", "which_is": "surface Hf bonded to 6 O, and to Cl of the species", "atoms_like_it_with_itself": 1, "bond_lengths_ang": {"O": [2.06, 2.07, 2.14, 2.14, 2.21, 2.24], "species Cl": [2.62]}, "height_over_the_clean_face's_outermost_heavy_atom_ang": -1.6, "binding_energy_eV": {"r²SCAN": 21.47, "HSE06": 21.47, "PBEsol": 21.1}, "shifts": [{"from": "the substrate's own line", "eV": {"r²SCAN": 0.15, "HSE06": 0.17, "PBEsol": 0.12}, "initial-state_part_in_r²SCAN_eV": 0.13, "final-state_part_in_r²SCAN_eV": 0.02}], "in_r²SCAN": {"bader_charge_without_and_with_the_hole_e": [2.65, 2.78], "correction_for_the_hole's_images_already_included_eV": 2.53}}, {"line": "O 1s", "atom": "O6", "which_is": "surface O bonded to H and Hf, and to Hf of the species", "atoms_like_it_with_itself": 1, "bond_lengths_ang": {"H": [0.98], "Hf": [2.15], "species Hf": [2.11]}, "hydrogen_bonds": ["donated to O, 1.82 Å from the H"], "height_over_the_clean_face's_outermost_heavy_atom_ang": 0.1, "binding_energy_eV": {"r²SCAN": 536.34, "HSE06": 536.33, "PBEsol": 536.34}, "shifts": [{"from": "the substrate's own line", "eV": {"r²SCAN": 1.14, "HSE06": 1.13, "PBEsol": 0.99}, "initial-state_part_in_r²SCAN_eV": 0.41, "final-state_part_in_r²SCAN_eV": 0.73}], "in_r²SCAN": {"bader_charge_without_and_with_the_hole_e": [-1.36, -0.86], "correction_for_the_hole's_images_already_included_eV": 2.73}}], "agreement_of_the_functionals": {"shifts_whose_sign_they_agree_on": 7, "shifts_whose_sign_they_disagree_on": 0, "their_mean_span": "0.08 eV, or 11% of the shifts' mean size"}, "clean_face's_top_atoms'_binding_energies_in_r²SCAN_eV": ["O bonded to H and Hf, 0.0 Å deep: 535.96", "Hf bonded to 7 O, 1.9 Å deep: 21.28", "Hf bonded to 7 O, 2.2 Å deep: 21.59", "O bonded to H and 2 Hf, 0.6 Å deep: 536.22", "O bonded to 3 Hf, 1.3 Å deep: 534.75", "O bonded to 3 Hf, 1.2 Å deep: 535.15", "Hf bonded to 6 O, 1.9 Å deep: 21.52", "O bonded to 4 Hf, 2.8 Å deep: 535.51", "O bonded to 3 Hf, 2.0 Å deep: 534.75", "O bonded to 3 Hf, 1.7 Å deep: 535.11", "O bonded to 3 Hf, 3.2 Å deep: 535.19"], "structure": {"about": "In Å, with z along the outward normal. The atoms with lines are numbered, and the rest of the species and the slab's nearest atoms follow.", "cell_ang": [[11.87, 0.0, 0.0], [-4.945, 11.033, 0.0], [0.0, 0.0, 26.0]], "atoms": ["Hf1 0.00 0.00 0.00", "Cl2 1.41 1.87 -1.45", "C3 -0.34 2.32 0.94", "Cl4 -1.70 -1.94 0.12", "Hf5 2.75 1.91 -3.70", "O6 -0.44 -0.31 -2.04", "C -1.34 2.14 -0.06", "C -2.21 1.14 0.38", "C -1.77 0.69 1.66", "C -0.63 1.44 2.01", "H 0.48 3.01 0.90", "H -1.37 2.67 -1.00", "H -3.05 0.74 -0.17", "H -2.23 -0.09 2.24", "H -0.07 1.35 2.93", "C 2.33 -0.02 0.90", "C 1.56 -0.72 1.87", "C 1.08 -1.90 1.28", "C 1.58 -1.96 -0.05", "C 2.36 -0.82 -0.27", "H 2.82 0.93 1.03", "H 1.37 -0.40 2.88", "H 0.44 -2.62 1.75", "H 1.35 -2.74 -0.76", "H 2.86 -0.55 -1.19", "H -1.03 -1.08 -2.13", "O 4.04 3.47 -4.07", "O 3.77 0.96 -5.24", "O 0.99 1.95 -4.91", "O 4.48 1.09 -2.73", "Hf -0.19 0.34 -4.07", "O 1.85 -0.11 -3.62", "O 1.72 3.87 -3.38", "H -1.83 -2.95 -1.88", "H 4.99 1.83 -2.30", "O -2.20 -0.22 -4.06", "O 1.04 -3.64 -3.26", "O -1.14 4.78 -2.74", "O -1.81 -2.60 -2.78", "O -1.30 2.16 -3.82", "O 0.17 -1.65 -4.77", "O 4.28 -1.52 -3.84", "H -0.62 5.54 -2.35", "Hf 2.27 -2.09 -4.06", "Hf 5.49 0.09 -4.34", "Hf -0.08 3.77 -4.35", "Hf 2.95 5.33 -4.07", "O -3.75 3.63 -3.43", "O 7.31 0.07 -3.29"]}, "run_times": ["the ground state of a slab in VASP, in PBEsol and then r²SCAN and then HSE06, with its answer to a field (149 atoms): 3,551 s on 16 vCPUs (Intel Xeon).", "a core hole of a slab in VASP, in PBEsol and then r²SCAN and then HSE06, 6 runs (149 atoms): 2,153 to 3,497 s each on 16 vCPUs (AMD EPYC, Intel Xeon)."]}